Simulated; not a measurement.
{"formula": "Pd4AuB", "space_group": "C2/c", "property": "electric field gradients and quadrupole couplings", "method": {"name": "r²SCAN", "program": "our DFT code", "known_error": "These runs use's own PAW data, which differ from the ground state's."}, "notes": ["The gradients are for atoms at rest. Vzz is the tensor's principal value of largest size. A coupling is the size of eQVzz/h, for the isotope's tabulated quadrupole moment Q (Stone, IAEA, INDC(NDS)-0833, 2021). A site's number counts its element's sites in the structure's order.", "Spin–orbit coupling is left out, which can move the gradients at and beside Au. In our tests it moved some heavy elements' by next to nothing, and Bi's in Bi₂Se₃ by over half."], "caution": "Some of these results are doubtful; see the notes after them.", "structure": {"cell": {"a": 12.815, "b": 4.956, "c": 5.652, "beta": 107.41}, "sites": [["Pd", "8f", 0.0968, 0.0904, 0.9472], ["Pd", "8f", 0.1955, 0.403, 0.6394], ["Au", "4e", 0, 0.4024, 0.25], ["B", "4c", 0.25, 0.25, 0]], "relaxed_in": "r²SCAN", "starting_structure": "a calculated one from the Alexandria database"}, "values": {"sites": {"Pd1": {"Vzz_1e21_V_per_m2": 5.57, "asymmetry": 0.09, "isotope": "105Pd", "quadrupole_coupling_size_MHz": 89.0, "highest_NQR_line_MHz": 26.6}, "Pd2": {"Vzz_1e21_V_per_m2": 3.77, "asymmetry": 0.74, "isotope": "105Pd", "quadrupole_coupling_size_MHz": 60.2, "highest_NQR_line_MHz": 16.6}, "Au": {"Vzz_1e21_V_per_m2": 0.91, "asymmetry": 0.21, "Vzz_axis": "at 40° to its shortest bond (to Pd)", "isotope": "197Au", "quadrupole_coupling_size_MHz": 12.1, "highest_NQR_line_MHz": 6.09}, "B": {"Vzz_1e21_V_per_m2": 0.22, "asymmetry": 0.82, "isotope": "11B", "quadrupole_coupling_size_MHz": 0.212, "highest_NQR_line_MHz": 0.117}}}, "ground_state": {"method": "r²SCAN", "program": "our DFT code", "energy_above_hull_meV_per_atom": 0, "magnetic_order": "none"}, "notes_on_the_results": {"notes": ["At Au, a coarser mesh of k-points changes the gradient by 24%.", "By Löwdin's projections in our DFT code, Au's d orbitals hold 9.74 electrons, and dxy + dx²−y² − (dxz + dyz)/2 − dz² is −0.01, with z along the axis of Vzz. These counts move charge from anions to cations, so they compare only between sites with like neighbours, and to about 0.03 electron. A positive imbalance makes Vzz more positive, but uneven p orbitals, which aren't counted, often outweigh it.", "The gradient at Pd1 and Pd2 is what is left of large parts that cancel. In our repeats of gradients over 0.3 × 10²¹ V/m² that passed our other checks, our DFT code's and VASP's sizes differed by over a quarter at 3 of 36 sites of Pd.", "The gradient at Au is less sure than the known error says. Those of linear gold(I) were 11 to 38% too small, and those of square-planar gold(III) up to 1.9 mm/s off, most of all where the measured one is near zero.", "At Pd1, Pd2 and B, a coarser mesh of k-points may change the gradient by up to a quarter, or by 0.04 × 10²¹ V/m² where it is small.", "Where the asymmetry is near 1, Vzz's sign and axis say little."]}, "run_times": {"this_property": ["Our DFT code, r²SCAN single point with electric field gradients (12 atoms, 1,296 k-points): 60 s on 16 vCPUs (Intel Xeon).", "Our DFT code, r²SCAN single point with electric field gradients on a coarser k-mesh as a check (12 atoms, 540 k-points): 51 s on 4 vCPUs (Intel Xeon).", "Our DFT code, r²SCAN single point (12 atoms, 540 k-points): 21 s on 16 vCPUs (AMD EPYC).", "Together these used 25 vCPU-minutes."]}}